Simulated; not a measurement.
{"formula": "MoAl5", "space_group": "P6_322", "property": "a calculation that gave no result", "of": {"calculation": "a search for hops corrected by DFT", "settings": {"ion": "Al", "by": "interstitial", "directions": 1}}, "method": {"name": "a search for hops corrected by DFT, for the crystal as relaxed in r²SCAN", "program": "UPET 0.3.1, and the DFT code"}, "structure": {"cell": {"a": 4.872, "c": 8.835}, "sites": [["Mo", "2c", "1/3", "2/3", 0.25], ["Al", "2b", 0, 0, 0.25], ["Al", "2d", "1/3", "2/3", 0.75], ["Al", "6g", 0.6626, 0, 0]], "relaxed_in": "r²SCAN", "starting_structure": "a measured one from the Crystallography Open Database"}, "ground_state": {"method": "r²SCAN", "program": "dft", "energy_above_hull_meV_per_atom": 0, "magnetic_order": "none"}, "notes_on_the_results": {"notes": ["No barrier is given for interstitial Al, since DFT didn't settle the saddle in 10 steps from the learned potential's structure. The search ran in the learned potential PET-MAD, in a supercell of 48 atoms that repeats every 8.8 Å, with the crystal's lattice held. The interstitial is neutral, since the crystal is a metal. As the potential relaxes it in this supercell, without DFT, the interstitial can rest in several forms. Form A is a pair of Al atoms 2.28 Å apart that share one Al1 site. Form B, which is 0.12 eV higher, is a pair of Al atoms 2.26 Å apart that share one Al3 site. Form C, which is 0.17 eV higher, is a pair of Al atoms 2.28 Å apart that share one Al3 site. Form D, which is 0.45 eV higher, is a pair of Al atoms 2.29 Å apart that share one Al2 site. In r²SCAN, form B is the lowest, and form A is 0.08 eV higher and form C is 0.11 eV higher. Energies are counted from the interstitial's lowest form, and the potential's values, in the same supercell, are in brackets. Those, and the lengths of the hops, come from structures that the potential relaxed and DFT didn't. The interstitial's hops calculated in r²SCAN are one from form A to form C, in which 2 atoms move together, by 1.15 and 1.05 Å, with its saddle at 0.16 eV (0.16); one from form B to form C, in which 3 atoms move together, by 1.31, 1.15 and 1.04 Å, at 0.65 eV (0.18). DFT's steps broke off before they had settled the saddle at 0.65 eV, so that energy is only the last step's, and is no result. The potential's own energies, on structures that it relaxed and DFT didn't, give 0.18 eV in this supercell. DFT has no energy for the saddle that limits the path, and each figure that it has comes from a run that broke down, so it is no result. In the supercell the potential has 0.18 eV for the saddle that limits its own easiest path, and on the same structures, with no atom moved, a second potential, PET-OMat, has 0.09 eV."]}, "run_times": {"this_calculation": ["The learned potential PET-MAD, relaxations and nudged elastic bands for an interstitial's hops (49 atoms, at least 10 paths, minima and saddles relaxed again with 289 atoms): 27 min on 16 vCPUs (AMD EPYC).", "The learned potential PET-MAD, finite-difference Hessian to precondition DFT's steps, 5 runs (49 atoms): 31 to 40 s each on 4 vCPUs (Intel Xeon), summing to 2.9 min.", "r²SCAN single point, 19 runs (49 atoms, 5×5×5 k-mesh): 45 to 86 s each on 16 vCPUs (AMD EPYC), summing to 21 min.", "Together these used 13 vCPU-hours."]}}